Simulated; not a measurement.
{"formula": "Hf2GeP", "space_group": "P6_3/mmc", "property": "Bader charges", "method": {"name": "r²SCAN, with Bader's analysis of the density", "program": "our DFT code", "known_error": "In our tests on over 100 crystals, our DFT code's and VASP's mean charges of an element differed by 0.01 e in the median, and by about 0.3 e at most, in perchlorates, where our DFT code's match a calculation with all the electrons."}, "notes": ["A Bader charge is not an oxidation state: in a salt it's usually smaller, and in an alloy it also counts how the atoms share the space.", "Our own script averages the atoms' charges, and gives any maximum of the density on a bond between two like atoms of a non-metal or metalloid to those atoms.", "Electrons between the atoms, as in an electride, count as an atom's unless the density has a maximum there.", "The values leave out spin–orbit coupling."], "values": {"mean_charges_e": {"Hf": 1.67, "Ge": -1.5, "P": -1.84}, "mean_basin_volumes_Å3": {"Hf": 14.1, "Ge": 24.9, "P": 23.2}}, "structure": {"cell": {"a": 3.736, "c": 12.608}, "sites": [["Hf", "4f", "1/3", "2/3", 0.6161], ["Ge", "2c", "1/3", "2/3", 0.25], ["P", "2a", 0, 0, 0]], "relaxed_in": "r²SCAN", "starting_structure": "a calculated one, made by putting other elements into a structure from the Materials Project or the Crystallography Open Database and relaxing it with the learned potential PET-OMat"}, "ground_state": {"method": "r²SCAN", "program": "our DFT code", "energy_above_hull_meV_per_atom": 22, "magnetic_order": "none"}, "run_times": {"this_property": ["Our DFT code, r²SCAN single point with Bader charges (8 atoms, 676 k-points): 23 s on 4 vCPUs (AMD EPYC)."]}}